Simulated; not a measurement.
{"property": "capture of carriers at a defect's level", "host": "wurtzite ZnO", "formula": "ZnO", "space_group": "P6_3mc", "defect": "Li on a site of Zn next to N on a site of O", "symbol": "Li_Zn–N_O", "level": "(0/-1)", "series": ["Capture at the levels of Li_Zn–N_O in wurtzite ZnO", "Capture at the (0/-1) level of Li_Zn in wurtzite ZnO, alone and with a neighbouring defect", "Capture at the (0/-1) level of N_O in wurtzite ZnO, alone and with a neighbouring defect"], "method": "Every value is calculated by DFT, and not measured, in our plane-wave PAW DFT code. Each is under its method's name: the screened hybrid HSE06; DD-r²SCAN, which is r²SCAN with a share of 1/ε∞ = 0.229 of unscreened exact exchange; the middle-range hybrid HISS; or plain r²SCAN, whose gap is too narrow. The cell has 140 sites, on r²SCAN's lattice, with one mean-value k-point and smooth cutoffs centred on 510 eV (HSE06 and HISS) and 540 eV (DD-r²SCAN and r²SCAN). Each charge's start came from a search of many sites, shapes and spins in r²SCAN and HSE06, on an earlier build. HSE06 relaxed those starts. To find two states that a downhill path joins, one charge's structure is then given the other charge and relaxed. Each method relaxed both states at those spins, and followed each along the line through the minima, with closed shells kept unpolarised. Lower electronic states were searched for at both minima's structures, and not at the other points. The points take a looser SCF tolerance than the default, which moved a test's energy by under 0.2 meV. Where the carrier leaves its orbital on the defect, the difference of the two curves is extended as a straight line. Levels have Kumagai and Oba's correction (Phys. Rev. B 89, 195205), and count from that method's own band edges. The ions beyond the cell are added, as a second vibration that a point charge displaces, to the relaxation energies, Huang–Rhys factors, light, barriers and cross-sections. Cross-sections follow Alkauskas, Yan and Van de Walle (Phys. Rev. B 90, 075202), on each method's anharmonic curves. All take HSE06's electron–phonon coupling with the bands within 26 meV of the edge, uncorrected for the cell's charge, and a point charge's Sommerfeld factor at HSE06's harmonic mean mass. That analysis is by our own code. There is no spin–orbit coupling, dispersion term, vibrational entropy or narrowing of the gap by vibrations.", "lab_check": {"result": "This kind missed most of the marks that were set before it was compared with measurements. Only its levels passed. The figures are HSE06's, mostly for Si, Ge and GaN, and no gate oxide or silicon nitride was checked.", "levels": "Passed in HSE06 and DD-r²SCAN, and missed in the other two. 55 of 57 were found, and missed by 0.13 eV on average (10% of the gap), and by up to 0.67. DD-r²SCAN's missed by 0.13, HISS's by 0.18 and r²SCAN's by 0.28. Differences within a host missed by 0.14 eV, which is 90% of their mean size, though those over 0.2 eV had the right sign in 93% of pairs. The only three in oxides (Ga₂O₃ and ZnO) were all about 0.4 eV too shallow (34 to 71% of their depth). HSE06's gaps of GaN and AlN are 8% too narrow, and the other hybrids' 5 to 16% too wide. Oxides' gaps may be further off.", "relaxation_energies": "Missed. 20 were too large by 0.17 eV on average (53% of the measured mean), as an offset and not a factor, and the other hybrids' were larger still. In GaN about 0.07 eV of that comes from how the measured ones are defined. Changes within a host were good to 28%, and those over 0.1 eV had the right sign in 96% of pairs. Ten phonon energies were 37% too low, largely as they leave out the ions beyond the cell.", "light": "Missed. All 16 energies were too low, by 0.45 eV on average (17%; DD-r²SCAN's missed by 12% and HISS's by 11%) and by up to 1.3 in ZnO, though changes over 0.2 eV within a host all had the right sign. Ten widths in GaN were within 11% on average, but their order was unreliable.", "cross_sections": "Missed badly. 30 of 44 got a value. The 16 that release under three times their relaxation energy were off by a median factor of 10, and by up to 10⁵. The other 14 were off by a median factor of about 6,000, and by up to 10¹⁰ or more, nearly all too low, as were all 7 at attractive centres.", "barriers": "Missed. The cross-sections' own had a value for only 11, which missed by 0.02 eV on average, or as much as their size. Of the 16 classical barriers on the curves, 8 were under 0.1 eV, and the rest were 0.12 to 2.3 eV. So a high barrier or a small cross-section here doesn't show that the real capture is slow."}, "known_error": "A random sample, of 69 levels of 25 defects, was repeated in HSE06 in a cell about twice as large, at one k-point. In gaps over 2 eV the levels moved by 0.3% of the gap on average, the relaxation energies by 1.5% of their mean and the barriers by 5% of theirs. In narrower gaps those were 1.3%, 7% and 27%, the last mostly in a few cases. Cross-sections typically moved under twofold, but at worst by over 10⁵ (in Ge). By the later, fuller set of those repeats, about one in nine distances between the minima, and one in seven Huang–Rhys factors, moved by 10% or more. Searching 26 crossings in all coordinates changed their barriers by about 20% of their mean, and lowered 5 by over 0.1 eV. In a small cell, VASP's HSE06 repeated 172 sums of the two relaxation energies to 0.3% of their mean in the wider gaps, and to 0.5% in the narrower. In one more it ended in another electronic state, and was 55% higher. A barrier that rests on an extended curve is rough. Searching 61 defects again, with three times the random moves, found a lower state at 7 of their 183 stable charges (4%).", "definitions": "Q is the mass-weighted distance along the straight line from the higher charge's minimum (x = 0) to the lower's (x = 1). A charge's relaxation energy is its energy at the other's structure above its own minimum. Its phonon energy is from the cell's curvature along Q about that minimum, and its Huang–Rhys factor counts the phonons in its relaxation. A barrier on the curves is the least classical energy at which the two states meet, with the carrier at its band's edge. Tunnelling or a crossing off the line can make a real activation energy far lower, and a repulsive centre's field adds to it. Marcus's is (released − λ)²/4λ, for the mean relaxation energy λ, where the two are within twofold. A capture is inverted if it releases more than the final charge's relaxation energy. Light's energies are vertical ones, between the level and that band's edge. They're given where they lie in the gap and both charges keep the carrier on the defect, and don't show that it glows. A width is at half height, for a Gaussian. It takes one vibration along the line for all those in the cell, and so is narrower than they would give wherever soft and stiff ones both take part. A cross-section is for direct capture by many phonons alone, into one final structure, and is the coefficient over √(3kT/m), with the density-of-states mass. It leaves out capture through excited or hydrogen-like states, other vibrations, Auger capture and light, so a real one can be far larger. The carrier is taken to be in its band, though many oxides trap holes by themselves. A host's atom between the sites, with an empty site beside it, has sometimes just swung aside by about 1 Å, with its bonds whole. A small v is a vacancy.", "notes_with_values_in_HSE06_unless_they_name_another_method": ["Some of these results are doubtful; see the notes after them."], "band_gap_eV": {"HSE06": 2.54, "DD-r²SCAN": 3.35, "HISS": 3.46, "r²SCAN": 1.26}, "level_above_valence_band_eV": {"HSE06": 0.94, "DD-r²SCAN": 1.4, "HISS": 1.44, "r²SCAN": 0.3}, "distance_between_the_minima_u½Å": {"HSE06": 2.32, "DD-r²SCAN": 2.54, "HISS": 2.77, "r²SCAN": 1.18}, "longest_move_of_an_atom_Å": {"HSE06": 0.17, "DD-r²SCAN": 0.19, "HISS": 0.22, "r²SCAN": 0.08}, "part_of_each_relaxation_energy_from_ions_beyond_the_cell_eV": 0.21, "states": [{"charge": 0, "net_spin_μB": 2, "structure_in_HSE06": "One N lies on a 4-fold site of O, with 3 Zn at 1.99 to 2.14 Å and 1 Li at 2.51 Å. One Li lies 0.32 Å from a 4-fold site of Zn, with 3 O at 1.89 Å. Those two atoms are 2.51 Å apart.", "relaxation_is_a_rough_one_from_an_extended_curve_in": "r²SCAN", "relaxation_energy_eV": {"HSE06": 0.63, "DD-r²SCAN": 0.73, "HISS": 0.88, "r²SCAN": 0.29}, "phonon_energy_meV": {"HSE06": 26, "DD-r²SCAN": 26, "HISS": 26, "r²SCAN": 22}, "Huang_Rhys_factor": {"HSE06": 19.0, "DD-r²SCAN": 23.0, "HISS": 29.0, "r²SCAN": 6.6}}, {"charge": -1, "net_spin_μB": 1, "structure_in_HSE06": "One N lies on a 4-fold site of O, with 3 Zn at 1.93 Å and 1 Li at 2.32 Å. One Li lies on a 4-fold site of Zn, with 3 O at 1.92 Å and 1 N at 2.32 Å. Those two atoms are 2.32 Å apart.", "relaxation_energy_eV": {"HSE06": 0.85, "DD-r²SCAN": 1.0, "HISS": 1.2, "r²SCAN": 0.35}, "phonon_energy_meV": {"HSE06": 34, "DD-r²SCAN": 35, "HISS": 37, "r²SCAN": 29}, "Huang_Rhys_factor": {"HSE06": 22.0, "DD-r²SCAN": 25.0, "HISS": 30.0, "r²SCAN": 7.8}}], "electron_capture": {"reaction": "Li_Zn–N_O(0) + e⁻ → Li_Zn–N_O(-1)", "centre": "neutral", "energy_released_eV": {"HSE06": 1.61, "DD-r²SCAN": 1.95, "HISS": 2.02, "r²SCAN": 0.96}, "Marcus's_barrier_eV": {"HSE06": 0.25, "DD-r²SCAN": 0.34, "HISS": 0.23, "r²SCAN": 0.32}, "emitted_light_eV": {"HSE06": 0.76, "DD-r²SCAN": 0.96, "HISS": 0.83, "r²SCAN": 0.61}, "its_width_at_0_K_eV": {"HSE06": 0.45, "DD-r²SCAN": 0.48, "HISS": 0.51, "r²SCAN": 0.33}, "absorbed_light_that_frees_the_carrier_eV": {"HSE06": 2.24, "DD-r²SCAN": 2.68, "HISS": 2.91}, "doubts_on_the_cross_section": "With the coupling at Li_Zn–N_O(0) instead, HSE06 gives 3.9e-20 cm².", "direct_multiphonon_cross_section_at_300_K_cm²": {"HSE06": 6.1e-18, "DD-r²SCAN": 1.5e-18, "HISS": 9e-18, "r²SCAN": 1.6e-18}, "its_range_among_the_hybrids_in_decades": 0.8, "in_HSE06": {"coupling_eV_per_u½Å": 0.0055, "coupling_taken_at": "Li_Zn–N_O(-1)", "Sommerfeld_factor_at_300_K": 1.0, "coefficient_at_300_K_cm³_per_s": 1.4e-10, "cross_section_cm²": {"150 K": 2.1e-18, "450 K": 1.2e-17}, "its_activation_energy_near_300_K_eV": 0.05}}, "hole_capture": {"reaction": "Li_Zn–N_O(-1) + h⁺ → Li_Zn–N_O(0)", "centre": "attractive", "energy_released_eV": {"HSE06": 0.94, "DD-r²SCAN": 1.4, "HISS": 1.44, "r²SCAN": 0.3}, "barrier_rests_on_an_extended_curve_in": "HSE06, DD-r²SCAN, HISS and r²SCAN", "barrier_on_the_curves_eV": {"HSE06": 0.06, "r²SCAN": 0.0}, "Marcus's_barrier_eV": {"HSE06": 0.01, "DD-r²SCAN": 0.08, "HISS": 0.04, "r²SCAN": 0.0}, "emitted_light_eV": {"HSE06": 0.31, "DD-r²SCAN": 0.67, "HISS": 0.55}, "its_width_at_0_K_eV": {"DD-r²SCAN": 0.37, "HISS": 0.4}, "absorbed_light_that_frees_the_carrier_eV": {"HSE06": 1.79, "DD-r²SCAN": 2.39, "HISS": 2.63, "r²SCAN": 0.65}, "doubts_on_the_cross_section": "A value over 2.5e-14 cm² passes what s-wave scattering allows at 300 K, so it only shows that the capture is very fast.", "direct_multiphonon_cross_section_at_300_K_cm²": {"HSE06": 2.1e-13, "DD-r²SCAN": 5.2e-15, "HISS": 4.1e-14, "r²SCAN": 2.7e-13}, "its_range_among_the_hybrids_in_decades": 1.6, "in_HSE06": {"coupling_eV_per_u½Å": 0.049, "coupling_taken_at": "Li_Zn–N_O(0)", "Sommerfeld_factor_at_300_K": 15.0, "coefficient_at_300_K_cm³_per_s": 1.9e-06, "cross_section_cm²": {"150 K": 3.3e-13, "450 K": 1.8e-13}, "its_activation_energy_near_300_K_eV": -0.01}}, "agreement_between_methods": {"the_level_lies": {"in the gap's lower half": "HSE06, DD-r²SCAN, HISS and r²SCAN"}, "the_lower_barrier_on_the_curves_is": {"the hole's": "HSE06 and r²SCAN", "the electron's": "DD-r²SCAN", "neither, within 0.05 eV or both too high": "HISS"}, "the_electron's_capture_is": {"inverted": "HSE06, DD-r²SCAN, HISS and r²SCAN"}, "the_hole's_capture_is": {"inverted": "HSE06, DD-r²SCAN, HISS and r²SCAN"}, "range_of_λ_among_the_hybrids_as_percent_of_its_mean": 34}, "atoms_in_HSE06": {"orbital_that_takes_the_carrier": "By Löwdin's projections at x = 0.5 and one k-point, which can make like atoms differ, it has 57% on N1 (mostly p) and 7% on Zn3 (mostly d), and 4% on the half of the atoms that is furthest from the defect.", "bonds_and_near_distances_that_change_most_Å_from_0_to_-1": ["Zn3–N1 2.139 → 1.926", "N1–Li1 2.509 → 2.323", "Zn3–O4 1.939 → 2.022", "Zn3–O7 1.919 → 1.984", "Zn2–N1 1.990 → 1.925", "Zn3–O6 1.920 → 1.984"], "columns": "atom | place at x = 0, in Å from the defect's middle | move to x = 1, in Å | moments at x = 0 and 1, in μB | Bader charges likewise", "nearest_atoms": ["N1 | 0.00 0.03 1.25 | 0.00 -0.07 -0.02 | 1.41 0.76 | -0.78 -1.18", "Li1 | 0.00 -0.03 -1.25 | 0.00 -0.01 0.17 | 0.02 0.03 | 0.89 0.89", "O1 | 0.00 -1.89 -1.54 | 0.00 -0.01 -0.01 | 0.01 0.01 | -1.35 -1.35", "O2 | -1.62 0.90 -1.55 | 0.01 0.00 0.00 | 0.01 0.01 | -1.35 -1.35", "O3 | 1.62 0.89 -1.55 | 0.00 0.00 0.00 | 0.01 0.01 | -1.35 -1.35", "Zn1 | -1.73 0.90 1.67 | 0.10 0.00 -0.03 | 0.07 0.04 | 1.28 1.25", "Zn2 | 1.74 0.90 1.67 | -0.11 0.01 -0.04 | 0.07 0.04 | 1.29 1.25", "Zn3 | 0.01 -2.06 1.71 | 0.00 0.14 -0.07 | 0.10 0.04 | 1.30 1.25", "O4 | 0.00 -1.89 3.65 | 0.00 -0.03 0.02 | 0.05 0.02 | -1.29 -1.31", "O5 | 1.62 2.75 1.05 | 0.02 0.05 0.00 | 0.03 0.00 | -1.29 -1.31", "O6 | -1.62 -2.83 1.05 | -0.01 -0.05 0.01 | 0.03 0.00 | -1.29 -1.31", "O7 | 1.63 -2.83 1.05 | 0.01 -0.05 0.01 | 0.03 0.00 | -1.29 -1.31"]}, "curves_in_HSE06": {"columns": "x | Q in u½Å | the cell's energy in eV above its own minimum, of Li_Zn–N_O(0) | of Li_Zn–N_O(-1). Brackets mark a point that the curve leaves out, as one charge's electrons are changing their state there or before it, and a dash one that wasn't obtained.", "points": ["-2.58 | -5.99 | 2.588 | –", "-1.87 | -4.33 | 1.389 | (3.772)", "-1.21 | -2.80 | 0.592 | 2.726", "-0.57 | -1.33 | 0.137 | 1.491", "0.00 | 0.00 | 0.000 | 0.642", "0.25 | 0.58 | 0.027 | 0.372", "0.50 | 1.16 | 0.107 | 0.171", "0.75 | 1.74 | 0.240 | 0.044", "1.00 | 2.32 | 0.420 | 0.000", "1.45 | 3.36 | (0.822) | 0.157", "1.87 | 4.33 | – | 0.626", "2.26 | 5.25 | – | 1.432", "2.65 | 6.15 | – | 2.642"]}, "host_crystal": {"primitive_cell_Å": ["3.2354 0.0000 0.0000", "-1.6177 2.8020 0.0000", "0.0000 0.0000 5.2115"], "supercell_matrix": [[2, 4, -1], [1, -3, -1], [-4, -3, -1]], "nearest_image_Å": 12.4, "means_over_directions_in_r²SCAN": {"optical_permittivity": 4.36, "static_permittivity": 9.08, "mean_longitudinal_optical_phonon_meV": 70}, "masses_of_one_band_and_valley_in_HSE06": {"electron": {"density_of_states": 0.25, "harmonic_mean": 0.25}, "hole": {"density_of_states": 1.7, "harmonic_mean": 0.7}}}, "notes_on_the_results": {"notes_with_values_in_HSE06_unless_they_name_another_method": ["Li_Zn–N_O(0) is never the lowest charge (a negative U), by at least 0.22 eV: +2 and -1 are equal at 1.16 eV from the valence band's edge."]}, "run_times": ["HSE06 relaxation and search for lower electronic states in our DFT code, 3 runs (140 atoms): 20 to 26 s each on one H100.", "HSE06 in our DFT code: both charges' relaxations, the points of both curves, and the searches for lower electronic states (140 atoms): 209 s on one H100.", "HSE06 relaxation of the perfect supercell, and band edges in the primitive cell, in our DFT code (140 atoms): 13 s on one H200.", "HSE06 electron–phonon couplings with the band edges in our DFT code (140 atoms): 150 s on one H100.", "DD-r²SCAN in our DFT code: both charges' relaxations, the points of both curves, and the searches for lower electronic states (140 atoms): 309 s on one H100.", "DD-r²SCAN relaxation of the perfect supercell, and band edges in the primitive cell, in our DFT code (140 atoms): 17 s on one H200.", "HISS in our DFT code: both charges' relaxations, the points of both curves, and the searches for lower electronic states (140 atoms): 315 s on one H100.", "HISS relaxation of the perfect supercell, and band edges in the primitive cell, in our DFT code (140 atoms): 26 s on one H200.", "r²SCAN in our DFT code: both charges' relaxations, the points of both curves, and the searches for lower electronic states (140 atoms): 1,250 s on 32 vCPUs (Intel Xeon Platinum 8488C).", "r²SCAN relaxation of the perfect supercell, and band edges in the primitive cell, in our DFT code (140 atoms): 12 s on 32 vCPUs (AMD EPYC)."]}